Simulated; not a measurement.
{"material": "GaN with Zn on 25% of the cation sites and W on 8.33% of the cation sites, stress-free", "series": ["GaN with 3n Zn on cation sites and n W on cation sites, in a cell of 48 formula units, stress-free: the number n changes"], "method": "Plane-wave PAW DFT in our DFT code, with static nuclei, in a neutral periodic cell of 48 formula units, Ga32Zn12W4N48. Structures were searched with the learned potential PET-MAD, which also proposed the steps, and relaxed on r²SCAN+rVV10's forces at the k-point (¼, ¼, ¼). Values in r²SCAN, PBEsol and LDA are each relaxed again in that functional, on its own lattice, and HSE06's are single points on the r²SCAN+rVV10 structures. Energies, gaps and charges are taken on four k-points that include Γ, after a search for lower electronic states, which also tries spin in the main method, and in the others if the gap is narrow. A gap is between the last filled and the first empty level there, a defect's included. The smooth cutoff is centred at 570 eV, or 510 eV in HSE06. The cell's size and c/a are free, and it keeps its hexagonal shape. The cations are in one fixed quasi-random arrangement. Coordinations are Hoppe's effective ones, with their weighted bond lengths. The dopants' and vacancies' sites aren't searched again in the reversed state, so it can differ in energy. Uniform reversal is a climbing elastic band on which the columns of atoms along c are held in step. The atoms are otherwise free. A barrier is its top over the starting state. That top wasn't tested for a second unstable direction, so a lower way may lie beside it. The polarisation is half the charge that a reversal moves along c, by Berry phases. Those phases, and the images' and the reversed state's energies, are at (¼, ¼, ¼). The steepest slope is the field along c at which the band's own path would run downhill throughout. Nothing is relaxed in a field, so it only estimates the intrinsic coercive field. Real films switch by nuclei and moving walls, at lower fields. The free path holds no atoms, and its barrier depends on the cell's size. It was searched with PET-MAD, on which its way between the saddles rests. The other methods have only the saddle that is highest in the main one.", "known_errors": ["The checks against measurements give mean differences, for r²SCAN+rVV10 unless another method is named. Our marks were set beforehand. A value's is in brackets, and changes between compositions or stresses have to be within 50% of their size, with 80% going the right way.", "The polarisation, against the remanent one of AlScN, AlBN, AlYN, AlGdN, GaScN and ZnMgO films: 7% off on 15 values (mark 10%); the changes are 37% off; 6 of 6 go the right way. This met our marks.", "The steepest slope of a uniform reversal's energy against its polarisation, in stress-free cells, against alloy films' coercive fields: 4.0 times as large on 9 values (mark 50%). This missed our marks. In clamped AlScN it's 6 times. Films switch by nuclei and moving walls.", "That slope's relative changes, against those of coercive fields: the changes are 39% off; 12 of 14 go the right way. This met our marks.", "Barriers have no measured values. Other dopants weren't checked, nor the effects of vacancies.", "VASP's r²SCAN+rVV10 differs by 1% on 6 barriers (of 228 meV per formula unit on average).", "In undoped crystals, on 24 barriers (of 409 meV per formula unit on average), the differences from the RPA are 3% for r²SCAN+rVV10, 4% for r²SCAN, 8% for PBEsol, 4% for LDA and 2% for HSE06.", "The free path is searched twice, the second time harder, and the lower sound one is kept. ", "Our DFT code warns that the Berry phases' mesh is coarse, but 2×2×4 k-points changed 7 polarisations by 0.2% at most.", "Another quasi-random arrangement of the dopants changed 12 uniform barriers by 4% on average, and 19 meV per formula unit at most."], "doubts": ["Some of these results are doubtful; see the notes after them."], "starting_state": {"r²SCAN+rVV10": {"a_A": 3.221, "c_A": 5.223, "c_over_a": 1.621, "mean_u": 0.3758, "least_and_most_buckling_of_a_column_A": [0.53, 0.72], "volume_per_cation_site_A3": 23.46, "by_element": {"Ga": {"coordination": 3.8, "bond_A": 1.94, "bader_charge_e": 1.66}, "W": {"coordination": 3.9, "bond_A": 1.874, "bader_charge_e": 2.46}, "Zn": {"coordination": 3.7, "bond_A": 2.008, "bader_charge_e": 1.12}, "N": {"coordination": 3.8, "bond_A": 1.951, "bader_charge_e": -1.59}}}, "gap_eV": {"r²SCAN+rVV10": 0.4, "HSE06": 1.12}}, "uniform_reversal": {"by the layered hexagonal structure": {"motion": "Each buckled layer flattens, and buckles the other way.", "barrier_meV_per_formula_unit": {"r²SCAN+rVV10": 339.4, "r²SCAN": 347.5, "PBEsol": 318.2, "LDA": 327.1, "HSE06": 346.9}, "no_polarisation": {"r²SCAN+rVV10": "The gap falls under 0.15 eV on this route.", "r²SCAN": "The gap falls under 0.15 eV on this route.", "PBEsol": "The gap falls under 0.15 eV on this route.", "LDA": "The gap falls under 0.15 eV on this route."}, "reversed_state's_energy_meV_per_formula_unit": {"r²SCAN+rVV10": 15.0, "r²SCAN": 14.8, "PBEsol": 13.8, "LDA": 14.1}, "r²SCAN+rVV10": {"images": {"energy_meV_per_formula_unit": [0.0, 17.6, 67.5, 144.1, 236.2, 311.8, 340.0, 311.0, 238.1, 152.3, 80.2, 32.1, 15.0], "largest_force_left_eV_per_A": 0.08}}, "top": {"r²SCAN+rVV10": {"a_A": 3.338, "c_A": 4.735, "c_over_a": 1.418, "mean_u": 0.4995, "least_and_most_buckling_of_a_column_A": [-0.01, 0.01], "volume_per_cation_site_A3": 22.85, "by_element": {"Ga": {"coordination": 3.5, "bond_A": 1.941, "bader_charge_e": 1.68}, "W": {"coordination": 4.0, "bond_A": 1.917, "bader_charge_e": 2.49}, "Zn": {"coordination": 3.6, "bond_A": 2.02, "bader_charge_e": 1.15}, "N": {"coordination": 3.6, "bond_A": 1.954, "bader_charge_e": -1.62}}}, "gap_eV": {"r²SCAN+rVV10": 0.09, "HSE06": 0.41}}}}, "lowest_free_path_found": {"search": "PET-MAD relaxed 10 paths, towards 1 reversed state. The one that was kept, by its r²SCAN+rVV10 top, began as the route by the layered hexagonal structure, taken by single columns. It has 19 high summits in PET-MAD, of which r²SCAN+rVV10 refined 1.", "barrier_meV_per_formula_unit": {"r²SCAN+rVV10": 105.8, "r²SCAN": 99.2, "PBEsol": 98.1, "LDA": 105.2, "HSE06": 95.6}, "r²SCAN+rVV10": {"barrier_eV_per_cell": 5.08, "barrier_over_the_lowest_uniform_one": 0.31, "columns_at_the_top": {"under a fifth of the way": 13, "on their way": 1, "over four fifths of the way": 10}}, "top": {"r²SCAN+rVV10": {"a_A": 3.231, "c_A": 5.322, "c_over_a": 1.647, "mean_u": 0.4873, "least_and_most_buckling_of_a_column_A": [-0.75, 0.78], "volume_per_cation_site_A3": 24.06, "by_element": {"Ga": {"coordination": 3.8, "bond_A": 1.939, "bader_charge_e": 1.66}, "W": {"coordination": 3.9, "bond_A": 1.872, "bader_charge_e": 2.46}, "Zn": {"coordination": 3.6, "bond_A": 2.002, "bader_charge_e": 1.12}, "N": {"coordination": 3.7, "bond_A": 1.948, "bader_charge_e": -1.59}}}, "gap_eV": {"r²SCAN+rVV10": 0.4, "HSE06": 1.05}}}, "changes": {"from": "GaN, stress-free", "the barrier to uniform reversal by the layered hexagonal structure, in meV per formula unit": {"r²SCAN+rVV10": -150.8, "r²SCAN": -147.9, "PBEsol": -149.9, "LDA": -159.9, "HSE06": -142.8, "methods_agree_on_the_sign": "yes"}, "the barrier on the lowest free path found, in meV per formula unit": {"r²SCAN+rVV10": -20.4, "r²SCAN": -20.8, "PBEsol": -20.4, "LDA": -21.4, "HSE06": -20.8, "methods_agree_on_the_sign": "yes"}}, "r²SCAN+rVV10_structure_at_the_top_by_the_layered_hexagonal_structure": {"cell_A": [[10.015, 0.0, 0.0], [0.0, 11.564, 0.0], [0.0, 0.0, 9.469]], "fractional_positions": {"Ga": "0.0034 0.9999 0.9614; 0.1612 0.2509 0.9653; 0.9951 0.1608 0.2155; 0.0041 0.0023 0.4760; 0.1634 0.2474 0.4745; 0.9899 0.1649 0.7226; 0.1629 0.4163 0.7175; 0.0028 0.6770 0.1952; 0.1658 0.9153 0.2187; 0.9959 0.5035 0.4841; 0.9994 0.6705 0.7425; 0.1568 0.9096 0.7187; 0.3316 0.1624 0.2104; 0.4986 0.4157 0.2191; 0.4966 0.2497 0.4533; 0.3330 0.5038 0.9668; 0.4980 0.7420 0.9747; 0.4989 0.9160 0.2431; 0.5033 0.7411 0.4610; 0.5060 0.9127 0.6927; 0.8312 0.2540 0.9773; 0.6694 0.1657 0.2340; 0.6703 0.9986 0.4655; 0.8356 0.2562 0.4596; 0.6765 0.1615 0.7021; 0.8315 0.4161 0.7251; 0.6667 0.5030 0.9944; 0.8387 0.9138 0.2385; 0.6696 0.5020 0.4435; 0.8363 0.7387 0.4627; 0.6667 0.6750 0.7255; 0.8338 0.9116 0.6996", "W": "0.1671 0.4162 0.2237; 0.3385 0.1650 0.7319; 0.5031 0.4152 0.7200; 0.6683 0.9988 0.9719", "Zn": "0.9970 0.5002 0.9527; 0.1714 0.7504 0.9663; 0.1642 0.7482 0.4709; 0.3341 0.9915 0.9805; 0.5027 0.2521 0.9911; 0.3281 0.0018 0.4579; 0.3306 0.6767 0.2289; 0.3345 0.5040 0.4723; 0.3322 0.6757 0.7079; 0.8390 0.4200 0.2115; 0.8287 0.7461 0.9761; 0.6670 0.6749 0.2108", "N": "0.0013 0.9986 0.2113; 0.1664 0.2463 0.2193; 0.9977 0.1683 0.4643; 0.1601 0.4112 0.4514; 0.9888 0.0031 0.7258; 0.1614 0.2464 0.7194; 0.9969 0.1697 0.9733; 0.1715 0.4125 0.9891; 0.0145 0.5031 0.2231; 0.1629 0.7584 0.2194; 0.9980 0.6597 0.4609; 0.1634 0.9237 0.4977; 0.0022 0.4979 0.7152; 0.1594 0.7472 0.7175; 0.9974 0.6658 0.9763; 0.1655 0.9232 0.9391; 0.3330 0.0022 0.2183; 0.4963 0.2476 0.2273; 0.3328 0.1761 0.4968; 0.5087 0.4107 0.4908; 0.3482 0.0106 0.7200; 0.5079 0.2444 0.7170; 0.3293 0.1729 0.9453; 0.5008 0.4181 0.9484; 0.3301 0.4914 0.2167; 0.5014 0.7591 0.2085; 0.3396 0.6676 0.4677; 0.5081 0.9163 0.4673; 0.3358 0.4868 0.7221; 0.5029 0.7573 0.7268; 0.3368 0.6608 0.9687; 0.5126 0.9153 0.9662; 0.6679 0.0015 0.2035; 0.8324 0.2478 0.2199; 0.6661 0.1651 0.4670; 0.8299 0.4180 0.4853; 0.6689 0.9996 0.7331; 0.8307 0.2497 0.7166; 0.6687 0.1624 0.9682; 0.8231 0.4148 0.9508; 0.6597 0.4967 0.2180; 0.8364 0.7529 0.2356; 0.6667 0.6611 0.4881; 0.8344 0.9204 0.4668; 0.6562 0.4997 0.7177; 0.8360 0.7505 0.7029; 0.6630 0.6608 0.9482; 0.8287 0.9221 0.9705"}}, "notes_on_the_results": {"doubts": ["In images of the route by the layered hexagonal structure, our DFT code warned of no_initial_moments.", "In r²SCAN+rVV10 the top of the route by the layered hexagonal structure has almost no gap, for which these k-points are few."]}, "run_times": ["one route's r²SCAN+rVV10 relaxations and elastic bands in our DFT code, with starts and steps from PET-MAD (96 atoms): 855 s on 8 vCPUs (AMD EPYC 9755).", "a search for paths with PET-MAD, and its r²SCAN+rVV10 saddles in our DFT code, 2 runs (96 atoms): 3,065 to 5,972 s each on 16 vCPUs (Intel Xeon 6975P-C).", "r²SCAN+rVV10 single points in our DFT code, with a search for lower electronic states and Bader charges (96 atoms): 2,805 s on 8 vCPUs (AMD EPYC 9755).", "the phases, bands and saddle relaxed again in r²SCAN, in our DFT code, with steps from PET-MAD (96 atoms): 835 s on 8 vCPUs (AMD EPYC 9755).", "r²SCAN single points in our DFT code, with a search for lower electronic states (96 atoms): 2,317 s on 8 vCPUs (AMD EPYC 9755).", "the phases, bands and saddle relaxed again in PBEsol, in our DFT code, with steps from PET-MAD (96 atoms): 525 s on 8 vCPUs (AMD EPYC 9755).", "PBEsol single points in our DFT code, with a search for lower electronic states (96 atoms): 908 s on 8 vCPUs (AMD EPYC 9755).", "the phases, bands and saddle relaxed again in LDA, in our DFT code, with steps from PET-MAD (96 atoms): 494 s on 8 vCPUs (AMD EPYC 9755).", "LDA single points in our DFT code, with a search for lower electronic states (96 atoms): 1,175 s on 8 vCPUs (AMD EPYC 9755).", "HSE06 single points in our DFT code, with a search for lower electronic states (96 atoms): 195 s on one H100.", "r²SCAN+rVV10 single points in our DFT code, with a search for lower electronic states and Berry phases (96 atoms): 3,366 s on 8 vCPUs (AMD EPYC 9755).", "r²SCAN single points in our DFT code, with a search for lower electronic states and Berry phases (96 atoms): 3,037 s on 8 vCPUs (AMD EPYC 9755).", "PBEsol single points in our DFT code, with a search for lower electronic states and Berry phases (96 atoms): 1,494 s on 8 vCPUs (AMD EPYC 9755).", "LDA single points in our DFT code, with a search for lower electronic states and Berry phases (96 atoms): 1,655 s on 8 vCPUs (Intel Xeon 6975P-C)."]}